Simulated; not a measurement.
{"formula": "SrSi", "space_group": "Pnma", "property": "electric field gradients and quadrupole couplings", "method": {"name": "r²SCAN", "program": "dft", "known_error": "In our tests on 74 crystals, 83 quadrupole couplings of various elements lay typically 10% from the measured ones, and within 25% four times in five, though small ones can be far off."}, "notes": ["The gradients are for atoms at rest. Vzz is the tensor's principal value of largest size. A coupling is the size of eQVzz/h, for the isotope's tabulated quadrupole moment Q (Stone, IAEA, INDC(NDS)-0833, 2021)."], "caution": "Some of these results are doubtful; see the notes after them.", "structure": {"cell": {"a": 8.908, "b": 4.047, "c": 6.119}, "sites": [["Sr", "4c", 0.181, 0.25, 0.1085], ["Si", "4c", 0.0323, 0.25, 0.6066]], "relaxed_in": "r²SCAN", "starting_structure": "a calculated one from the Alexandria database"}, "values": {"sites": {"Sr": {"Vzz_1e21_V_per_m2": 4.31, "asymmetry": 0.13, "Vzz_axis": "at 59° to its shortest bond (to Si)", "isotope": "87Sr", "quadrupole_coupling_size_MHz": 31.8, "highest_NQR_line_MHz": 5.29}, "Si": {"Vzz_1e21_V_per_m2": -3.43, "asymmetry": 0.87}}}, "ground_state": {"method": "r²SCAN", "program": "dft", "energy_above_hull_meV_per_atom": 9, "magnetic_order": "none"}, "notes_on_the_results": {"notes": ["Among the atoms of Sr, Vzz lies along 2 different directions.", "At Si, a coarser mesh of k-points may change the gradient by up to a quarter, or by 0.04 × 10²¹ V/m² where it is small.", "Where the asymmetry is near 1, Vzz's sign and axis say little.", "The remaining notes are on the crystal's structure and ground state.", "The crystal lies 9 meV per atom above another structure of this formula, a measured one (COD 1538529) in space group Cmcm."]}, "run_times": {"this_property": ["r²SCAN single point with electric field gradients, 2 runs (8 atoms): 5 s (864 k-points) and 8 s (1,820 k-points) on 16 vCPUs."]}}